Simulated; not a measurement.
{"formula": "KHgCoCl5", "space_group": "C2/c", "property": "altermagnetism and spin splitting", "method": {"name": "r²SCAN+U+rVV10 (U = 2.3 eV on Co)", "program": "dft", "known_error": "Its classing of a given order agreed with a second analysis for all 137 antiferromagnets in our tests, so it is as sure as the calculated order and structure."}, "notes": ["In the calculated order, spins are opposed in all of the Co–Co pairs at 5.21 Å and in none at 6.23 Å. The real crystal's pattern can be another.", "The values leave out spin–orbit coupling.", "The remaining notes are on the crystal's structure and ground state.", "In our tests on five chlorides and bromides, the gap in r²SCAN with a U was up to 1.5 eV too narrow.", "r²SCAN+U+rVV10 can choose the wrong magnetic order, or give one to a crystal that really has none."], "values": {"is_altermagnet": false, "largest_spin_moment_within_a_sphere_μB": 2.58}, "structure": {"cell": {"a": 8.693, "b": 11.793, "c": 8.97, "beta": 111.66}, "sites": [["K", "4e", 0, 0.3564, 0.25], ["Hg", "4a", 0, 0, 0], ["Co", "4e", 0, 0.6832, 0.25], ["Cl", "4e", 0, 0.0917, 0.25], ["Cl", "8f", 0.1291, 0.2091, 0.622], ["Cl", "8f", 0.1746, 0.4276, 0.9502]], "relaxed_in": "r²SCAN+U+rVV10 (U = 2.3 eV on Co)", "starting_structure": "a calculated one from the Alexandria database"}, "ground_state": {"method": "r²SCAN+U+rVV10", "program": "dft", "energy_above_hull_meV_per_atom": 41, "magnetic_order": "antiferromagnetic"}, "notes_on_the_results": {"notes": ["It isn't an altermagnet, since a translation takes one spin's atoms to the other's, which makes the two spins' bands the same at every k-point. None of the orders that were searched is one."]}}